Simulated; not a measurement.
{"formula": "Ga2GeO5", "space_group": "Pnnm", "property": "effective masses", "method": {"name": "r²SCAN without spin–orbit coupling or phonons, as the bare bands' conductivity masses, averaged over each edge's carriers at 300 K", "program": "The DFT code and BoltzTraP2 26.3.1"}, "notes": ["A carrier's mass is the harmonic mean over directions.", "The distance to the next band is the least at one k-point, among the states within 0.1 eV of the edge.", "The remaining notes are on the crystal's structure and ground state.", "The gap in r²SCAN is typically 20 to 30% too narrow, by our tests."], "caution": "Some of these results are doubtful; see the notes after them.", "structure": {"cell": {"a": 8.12, "b": 8.286, "c": 5.842}, "sites": [["Ga", "4e", 0, 0, 0.2437], ["Ga", "4g", 0.1304, 0.3601, 0], ["Ge", "4g", 0.2464, 0.7511, 0], ["O", "4g", 0.0741, 0.1367, 0], ["O", "4g", 0.1003, 0.5983, 0], ["O", "4g", 0.4309, 0.638, 0], ["O", "8h", 0.2289, 0.8732, 0.2439]], "relaxed_in": "r²SCAN", "starting_structure": "a calculated one from the Materials Cloud three-dimensional crystals database, as copied in the data set Massive Atomic Diversity"}, "values": {"electron_mass_mₑ": 0.32, "electron_masses_by_direction_mₑ": {"along c": 0.31, "along b": 0.33, "along a": 0.33}, "electron_density_of_states_mass_mₑ": 0.32, "effective_density_of_conduction_states_at_300_K_per_cm3": 4.5e+18, "conduction_bottom_at": "Γ", "distance_to_the_next_conduction_band_eV": 2.66, "hole_mass_mₑ": 5.4, "hole_masses_by_direction_mₑ": {"along b": 3.0, "along a": 6.2, "along c": 17}, "hole_density_of_states_mass_mₑ": 6.1, "effective_density_of_valence_states_at_300_K_per_cm3": 3.8e+20, "valence_top_at": "Γ", "distance_to_the_next_valence_band_eV": 0.0}, "ground_state": {"method": "r²SCAN", "program": "dft", "energy_above_hull_meV_per_atom": 14, "magnetic_order": "none"}, "notes_on_the_results": {"on_the_method": {"known_error": "We have no test on bands as narrow as its holes', whose masses depend strongly on the functional, and whose real carriers often hop as small polarons, while in our tests the electrons' masses of 12 semiconductors were 8% off HSE06's."}}, "run_times": {"this_property": ["r²SCAN single point with band energies, 6 runs (32 atoms, 24 k-points): from 17 s (bands at 35 k-points) to 79 s (bands at 214 k-points) on 16 vCPUs, summing to 5.5 min.", "BoltzTraP2, band interpolation and Boltzmann transport (32 atoms, 7 bands, 487 irreducible k-points): 10 s on 4 vCPUs (Intel Xeon).", "Together these used 88 vCPU-minutes."]}}